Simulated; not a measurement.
{"formula": "C11H11F2NO3", "space_group": "P2_1", "property": "spin–orbit splittings at the band edges", "method": {"name": "r²SCAN with spin–orbit coupling", "program": "dft", "known_error": "In our tests on 11 semiconductors with no atom heavier than tellurium, r²SCAN's split-off energies were typically 5% under the measured ones (in Carrier and Wei, arXiv:cond-mat/0403409), while its gaps are usually too narrow, and its spin splittings have had only one test against measurement (Sakano et al., arXiv:1205.3005)."}, "notes": ["The bands, and so the gap, were made self-consistent with spin–orbit coupling, with no atom moved.", "Coordinates of k are in the reciprocal axes of the conventional cell.", "The remaining notes are on the crystal's structure and ground state.", "In a crystal of molecules, the gap in r²SCAN+rVV10 was typically 35 to 45% narrower than by G₀W₀ in our tests."], "values": {"r²SCAN_gap_without_the_coupling_eV": 4.16, "r²SCAN_gap_with_the_coupling_eV": 4.16, "valence_top_at": "zone-boundary point k = (0.5, 0, 0)", "conduction_bottom_at": "near k = (0.46, 0, −0.25)", "valence_spin_splitting_meV": 0, "valence_spin_splitting_coefficient_α_eV_Å": "under 0.05", "conduction_spin_splitting_meV": 0}, "structure": {"cell": {"a": 4.77, "b": 8.276, "c": 13.244, "beta": 89.2}, "sites": [["C", "2a", 0.0248, 0, 0.2003], ["C", "2a", 0.0685, 0.1795, 0.2051], ["C", "2a", 0.0285, 0.7495, 0.6919], ["C", "2a", 0.0773, 0.1706, 0.7972], ["C", "2a", 0.0955, 0.7382, 0.2747], ["C", "2a", 0.1446, 0.9036, 0.2747], ["C", "2a", 0.1455, 0.4306, 0.8724], ["C", "2a", 0.2015, 0.2653, 0.8715], ["C", "2a", 0.2173, 0.971, 0.4501], ["C", "2a", 0.394, 0.1898, 0.9465], ["C", "2a", 0.3872, 0.0582, 0.5266], ["H", "2a", 0.0691, 0.3834, 0.4208], ["H", "2a", 0.1177, 0.0418, 0.7958], ["H", "2a", 0.1911, 0.6633, 0.3317], ["H", "2a", 0.2415, 0.5074, 0.9284], ["H", "2a", 0.2624, 0.1596, 0.5554], ["H", "2a", 0.2877, 0.0932, 0.9884], ["H", "2a", 0.4703, 0.2778, 0.0008], ["H", "2a", 0.425, 0.6359, 0.0924], ["H", "2a", 0.4263, 0.9759, 0.5892], ["H", "2a", 0.476, 0.0444, 0.3357], ["H", "2a", 0.4162, 0.6034, 0.5047], ["O", "2a", -0.0034, 0.899, 0.4746], ["O", "2a", 0.1369, 0.3576, 0.3458], ["O", "2a", 0.2476, 0.7025, 0.6538], ["N", "2a", 0.3033, 0.9759, 0.353], ["F", "2a", 0.0815, 0.7576, 0.8676], ["F", "2a", 0.343, 0.2178, 0.1871]], "relaxed_in": "r²SCAN+rVV10", "starting_structure": "a measured one from the Crystallography Open Database"}, "ground_state": {"method": "r²SCAN+rVV10", "program": "dft", "energy_above_hull_meV_per_atom": 227, "magnetic_order": "none"}, "notes_on_the_results": {"notes": ["Without the coupling, neither edge is a threefold level that lies clear of the other bands, so no split-off energy is given.", "Spins at the valence edge: the band's two branches lie within 1 meV of each other. Near the zone-boundary point k = (0.5, 0, 0) they have no splitting that is linear in k, or one with a coefficient under 0.05 eV Å.", "Spins at the conduction edge: the band's two branches lie within 1 meV of each other. The edge lies 0.130 Å⁻¹ from the zone-boundary point k = (0.5, 0, 0), where time reversal makes them meet, and 2.6 meV lower than the band there. That is more than the splitting, so the edge has been moved by something else, and no linear coefficient describes it.", "The remaining notes are on the crystal's structure and ground state.", "Its volume ends 7% smaller than in the measured structure from which it began. The calculation leaves out thermal and zero-point expansion."]}, "run_times": {"this_property": ["r²SCAN single point, 2 runs (56 atoms): 12 s (24 k-points) and 14 s (72 k-points) on 16 vCPUs.", "r²SCAN single point with band energies, 3 runs (56 atoms, 24 k-points): from 17 s (bands at 32 k-points) to 29 s (bands at 52 k-points) on 16 vCPUs (AMD EPYC), summing to 63 s.", "r²SCAN+SOC single point with band energies (56 atoms, 24 k-points, with a search for the band edges over many further k-points): 90 s on 16 vCPUs (AMD EPYC).", "Together these used 48 vCPU-minutes."]}}